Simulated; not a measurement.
{"material": "amorphous Zr₀.₆La₀.₄O₁.₈ on Si₃Ge", "family": "amorphous insulators on silicon, germanium and other cubic channels", "design": {"channel": "Si3Ge", "host": "Zr", "guest": "La", "share": 0.4, "nitrogen": 0}, "what": "one periodic stack of amorphous Zr₀.₆La₀.₄O₁.₈ and Si₃Ge(001), with two interfaces", "formula": "La16Zr24Ge24O88Si64", "method": "A stack is periodic, with two abrupt interfaces on Si₃Ge(001), and has no native oxide, interlayer, hydrogen or fixed charge. The insulator has just enough extra anions to take the electrons of the faces' cut bonds. The channel is an unstrained, ordered cell of eight atoms, and not a random alloy. The insulator was melted and quenched between the faces by the learned potential PET-MAD, with every mass set to 25 u, under restraints that keep the channel whole, its back bonds free of anions, the anions apart and the film unpolarised. Then r²SCAN relaxed it for up to about eight steps at one k-point, with the channel's inner planes held, and lined up the two sides by the potentials at their atoms. The insulator's edges are medians over 6 cells of the glass alone, which PET-MAD quenched and r²SCAN relaxed. They are from PBE0 with 1/ε∞ of exact exchange, in one snapshot of PET-MAD's zero-point and 300 K vibrations. The channel's edges are HSE06's at r²SCAN's lattice, with the valence edge raised as spin–orbit coupling raises r²SCAN's. The code is our DFT code, but for the channel's lattice and spin–orbit shift and the glass's ε∞, which are VASP's.", "check_against_measurements": {"summary": "This method failed its check, against internal photoemission from one group on 12 channels and photoemission from seven groups on silicon. Between channels, a change in the insulator's conduction edge over the channel's valence edge was 0.68 eV off (root mean square), where 0.5 was allowed and predicting no change gives 0.70. A change of insulator was 0.69 eV off for electrons, against 0.64, and 0.87 for holes, against 0.92. Without silica, both were about twice as far off as predicting no change. Against internal photoemission, the conduction edges of insulators other than silica lay 0.5 eV too low on silicon, on average, and 0.5 eV too high on germanium. Barriers for holes were 0.7 eV too high on average, and Al₂O₃'s and HfO₂'s on silicon 0.9 to 2.3 eV too high. Nine of the alloy channels weren't compared, SiGe among them. The channel's gap, which the barrier for electrons subtracts, is unchecked, as are the density, the permittivity and the bonds.", "properties": {}}, "caveats": ["The potential feels no long-range field, and it sets where the ions near the interface end up, and so the interface's dipole. Melting eight pairs again in r²SCAN moved their mean barriers by up to 0.7 eV, and the standard errors leave that out.", "A stack has a gap if r²SCAN gives it over 0.3 eV at its one k-point. The others are averaged in, and the mean is unsound if they are the majority.", "By our own rule, a cell is partly crystallised if its cations' strongest Bragg peak is over half a perfect crystal's. Glassy ones have 0.15 to 0.4 of it, and some lie between.", "The hybrid's gaps of these glasses can miss those of real films by about 2 eV either way. Silica's is 9.9 eV against a measured 8.9 (Afanas'ev and Stesmans, 2000)."], "against_photoemission": "This very pair wasn't compared. In the check's ZrO₂ on Si, the insulator's conduction edge over the channel's valence edge is 0.57 eV below the median of 3 series of measurements (whose values span 1.0 eV), and the barrier for holes is 0.30 eV above the median of 3 series of measurements (whose values span 0.6 eV). This design may miss by another amount.", "this_stack": {"electron_barrier_ev": null, "hole_barrier_ev": null, "r2scan_gap_at_one_k_point_ev": 0.996}, "mean_of_all_stacks": {"electron_barrier_ev": null, "hole_barrier_ev": null, "percent_with_a_gap": 100.0}, "partly_crystallised": false, "strongest_bragg_peak_of_the_cations": 0.291, "mean_atom_of_the_channel_faces": {"bonds_to_insulator_anions": 2.0, "bonds_to_insulator_cations": 0.0, "bonds_along_the_face": 0.0, "share_with_under_four_bonds": 0.0}, "largest_force_left_ev_angstrom": 0.273, "quench_ps": 13.8, "structure_from_learned_potential": {"lattice_angstrom": [[10.99, 0.0, 0.0], [0.0, 10.99, 0.0], [0.0, 0.0, 31.552]], "sites_fractional": [["Si", 0.9814, 0.9945, 0.4349], ["Si", 0.2784, 0.2907, 0.4381], ["Si", 0.0331, 0.5263, 0.4401], ["Si", 0.225, 0.7429, 0.4411], ["Si", 0.5294, 0.0307, 0.4395], ["Si", 0.7446, 0.2225, 0.4368], ["Si", 0.4889, 0.4913, 0.4323], ["Si", 0.7731, 0.7936, 0.4438], ["Ge", 0.1296, 0.3842, 0.3927], ["Si", 0.3829, 0.1376, 0.3969], ["Ge", 0.1217, 0.8769, 0.394], ["Si", 0.3749, 0.639, 0.3955], ["Ge", 0.6309, 0.37, 0.3945], ["Si", 0.8772, 0.1266, 0.3891], ["Ge", 0.6265, 0.88, 0.3955], ["Si", 0.8793, 0.6365, 0.4003], ["Si", 0.0038, 0.2541, 0.3486], ["Ge", 0.2549, 0.006, 0.3513], ["Si", 0.9983, 0.7499, 0.3499], ["Ge", 0.2571, 0.5091, 0.3482], ["Si", 0.5024, 0.2518, 0.3487], ["Ge", 0.7503, 0.0001, 0.3472], ["Si", 0.5019, 0.7541, 0.3503], ["Ge", 0.7567, 0.5066, 0.352], ["Si", 0.1236, 0.1264, 0.3048], ["Si", 0.3764, 0.3736, 0.3048], ["Si", 0.1236, 0.6264, 0.3048], ["Si", 0.3764, 0.8736, 0.3048], ["Si", 0.6236, 0.1264, 0.3048], ["Si", 0.8764, 0.3736, 0.3048], ["Si", 0.6236, 0.6264, 0.3048], ["Si", 0.8764, 0.8736, 0.3048], ["Si", 0.9986, 0.0014, 0.2622], ["Si", 0.2514, 0.2486, 0.2622], ["Si", 0.9986, 0.5014, 0.2622], ["Si", 0.2514, 0.7486, 0.2622], ["Si", 0.4986, 0.0014, 0.2622], ["Si", 0.7514, 0.2486, 0.2622], ["Si", 0.4986, 0.5014, 0.2622], ["Si", 0.7514, 0.7486, 0.2622], ["Ge", 0.1236, 0.3736, 0.2187], ["Si", 0.3764, 0.1264, 0.2187], ["Ge", 0.1236, 0.8736, 0.2187], ["Si", 0.3764, 0.6264, 0.2187], ["Ge", 0.6236, 0.3736, 0.2187], ["Si", 0.8764, 0.1264, 0.2187], ["Ge", 0.6236, 0.8736, 0.2187], ["Si", 0.8764, 0.6264, 0.2187], ["Si", 0.9986, 0.2486, 0.1742], ["Ge", 0.2514, 0.0014, 0.1742], ["Si", 0.9986, 0.7486, 0.1742], ["Ge", 0.2514, 0.5014, 0.1742], ["Si", 0.4986, 0.2486, 0.1742], ["Ge", 0.7514, 0.0014, 0.1742], ["Si", 0.4986, 0.7486, 0.1742], ["Ge", 0.7514, 0.5014, 0.1742], ["Si", 0.1236, 0.1264, 0.1306], ["Si", 0.3764, 0.3736, 0.1306], ["Si", 0.1236, 0.6264, 0.1306], ["Si", 0.3764, 0.8736, 0.1306], ["Si", 0.6236, 0.1264, 0.1306], ["Si", 0.8764, 0.3736, 0.1306], ["Si", 0.6236, 0.6264, 0.1306], ["Si", 0.8764, 0.8736, 0.1306], ["Si", 0.0047, 0.9952, 0.0877], ["Si", 0.2557, 0.2448, 0.0869], ["Si", 0.0041, 0.4969, 0.0897], ["Si", 0.2554, 0.7443, 0.0879], ["Si", 0.5025, 0.9985, 0.0871], ["Si", 0.7513, 0.247, 0.0893], ["Si", 0.5035, 0.4972, 0.087], ["Si", 0.7577, 0.742, 0.0869], ["Ge", 0.126, 0.3708, 0.0462], ["Si", 0.3818, 0.1241, 0.0419], ["Ge", 0.1251, 0.8615, 0.0434], ["Si", 0.3805, 0.62, 0.0439], ["Ge", 0.6251, 0.3642, 0.0431], ["Si", 0.8797, 0.1249, 0.0484], ["Ge", 0.6304, 0.8663, 0.0444], ["Si", 0.8923, 0.62, 0.0442], ["Si", 0.9915, 0.2534, 0.0054], ["Ge", 0.267, 0.978, 0.9995], ["Si", 0.0349, 0.7122, 0.9979], ["Ge", 0.2454, 0.4986, 0.9991], ["Si", 0.5287, 0.2192, 0.9975], ["Ge", 0.7544, 0.0059, 0.0018], ["Si", 0.4885, 0.76, 0.0023], ["Ge", 0.7862, 0.4677, 0.0029], ["Zr", 0.2524, 0.8265, 0.8025], ["O", 0.5015, 0.2618, 0.9497], ["O", 0.0377, 0.3183, 0.6451], ["Zr", 0.4522, 0.5692, 0.7366], ["O", 0.9751, 0.73, 0.8347], ["O", 0.8177, 0.205, 0.7774], ["O", 0.4294, 0.382, 0.6383], ["O", 0.64, 0.1252, 0.453], ["O", 0.1416, 0.7041, 0.7739], ["Zr", 0.7049, 0.0744, 0.7513], ["O", 0.5507, 0.7069, 0.7086], ["O", 0.7609, 0.7599, 0.7958], ["Zr", 0.8815, 0.395, 0.9062], ["Zr", 0.2331, 0.3943, 0.6538], ["Zr", 0.442, 0.4631, 0.5242], ["Zr", 0.4214, 0.5796, 0.8368], ["O", 0.5829, 0.9952, 0.7084], ["O", 0.9784, 0.9537, 0.6317], ["O", 0.339, 0.9589, 0.7648], ["La", 0.9318, 0.3178, 0.7183], ["La", 0.6751, 0.3507, 0.8104], ["O", 0.5217, 0.2555, 0.8595], ["Zr", 0.5132, 0.2904, 0.6928], ["O", 0.33, 0.5594, 0.6876], ["O", 0.3153, 0.4901, 0.7782], ["O", 0.7219, 0.4986, 0.8671], ["O", 0.5498, 0.5383, 0.4767], ["O", 0.2983, 0.4488, 0.8583], ["O", 0.9667, 0.7476, 0.5577], ["O", 0.7544, 0.5083, 0.9491], ["O", 0.4741, 0.9806, 0.4839], ["O", 0.0882, 0.892, 0.7137], ["O", 0.1408, 0.5331, 0.6283], ["La", 0.3744, 0.8461, 0.9051], ["O", 0.1306, 0.4187, 0.7109], ["O", 0.2512, 0.815, 0.4853], ["O", 0.8692, 0.4692, 0.5739], ["O", 0.3013, 0.4223, 0.9546], ["O", 0.7129, 0.7649, 0.4895], ["Zr", 0.0118, 0.2585, 0.4908], ["O", 0.0441, 0.0696, 0.4737], ["O", 0.7434, 0.9716, 0.5913], ["O", 0.5214, 0.8964, 0.6316], ["O", 0.2366, 0.0016, 0.945], ["O", 0.0402, 0.3088, 0.9058], ["O", 0.5662, 0.5239, 0.5632], ["O", 0.5745, 0.4505, 0.7106], ["La", 0.0815, 0.1319, 0.608], ["O", 0.8951, 0.3485, 0.9799], ["Zr", 0.8652, 0.8122, 0.6033], ["La", 0.6636, 0.1222, 0.9051], ["O", 0.5854, 0.9632, 0.7887], ["La", 0.451, 0.6299, 0.6137], ["O", 0.9997, 0.4485, 0.482], ["O", 0.4949, 0.5087, 0.8938], ["O", 0.781, 0.8674, 0.6707], ["O", 0.0333, 0.0572, 0.8779], ["O", 0.0697, 0.3432, 0.7909], ["Zr", 0.4746, 0.8638, 0.7308], ["O", 0.1982, 0.9503, 0.5697], ["O", 0.2297, 0.1609, 0.7741], ["O", 0.8443, 0.4578, 0.6765], ["Zr", 0.6516, 0.8615, 0.8385], ["Zr", 0.3916, 0.3495, 0.9028], ["O", 0.5276, 0.7239, 0.8643], ["O", 0.9689, 0.776, 0.9594], ["La", 0.5876, 0.8864, 0.5458], ["O", 0.4147, 0.0539, 0.5752], ["O", 0.5754, 0.2165, 0.7512], ["La", 0.7562, 0.5805, 0.5307], ["Zr", 0.3354, 0.9189, 0.6188], ["La", 0.145, 0.6904, 0.6871], ["Zr", 0.8229, 0.613, 0.8304], ["O", 0.7091, 0.7266, 0.5827], ["O", 0.2759, 0.6988, 0.8515], ["O", 0.1342, 0.6292, 0.4564], ["O", 0.547, 0.7056, 0.959], ["O", 0.3357, 0.2816, 0.7064], ["O", 0.213, 0.2439, 0.4815], ["O", 0.6338, 0.1164, 0.9881], ["Zr", 0.4273, 0.2268, 0.5961], ["O", 0.7975, 0.9871, 0.9487], ["O", 0.8287, 0.2609, 0.4764], ["O", 0.926, 0.6696, 0.6428], ["O", 0.1392, 0.6165, 0.9818], ["O", 0.2505, 0.0592, 0.6554], ["O", 0.7899, 0.112, 0.6917], ["Zr", 0.6369, 0.6151, 0.9101], ["O", 0.333, 0.8704, 0.6917], ["O", 0.8275, 0.4929, 0.7838], ["O", 0.0474, 0.1238, 0.7121], ["O", 0.4615, 0.2911, 0.5402], ["La", 0.0103, 0.1304, 0.8073], ["O", 0.0209, 0.2282, 0.548], ["Zr", 0.2146, 0.0273, 0.7172], ["O", 0.3213, 0.5511, 0.5575], ["La", 0.7719, 0.6467, 0.7006], ["O", 0.0726, 0.1634, 0.9772], ["O", 0.8668, 0.9645, 0.7572], ["O", 0.249, 0.755, 0.6242], ["La", 0.9255, 0.8753, 0.8986], ["O", 0.3789, 0.3983, 0.4548], ["O", 0.5307, 0.9726, 0.8782], ["La", 0.1773, 0.7229, 0.5534], ["Zr", 0.9283, 0.9772, 0.6922], ["O", 0.2937, 0.9449, 0.8509], ["O", 0.9544, 0.5259, 0.8721], ["O", 0.096, 0.9368, 0.7971], ["La", 0.1214, 0.5414, 0.8296], ["O", 0.4144, 0.7927, 0.5673], ["O", 0.8797, 0.8968, 0.4525], ["O", 0.9444, 0.7011, 0.7279], ["O", 0.388, 0.8618, 0.9861], ["La", 0.2739, 0.0261, 0.5082], ["Zr", 0.1345, 0.1542, 0.9156], ["Zr", 0.2259, 0.3414, 0.7573], ["O", 0.2884, 0.2019, 0.8857], ["La", 0.403, 0.102, 0.8231], ["O", 0.4103, 0.7282, 0.7773], ["Zr", 0.9707, 0.8109, 0.7765], ["Zr", 0.956, 0.4838, 0.6254], ["O", 0.5468, 0.5228, 0.7952], ["Zr", 0.659, 0.0038, 0.6468], ["O", 0.5616, 0.1759, 0.6433], ["O", 0.7948, 0.2662, 0.8759], ["O", 0.7742, 0.9811, 0.857], ["O", 0.252, 0.2651, 0.6052], ["O", 0.7541, 0.7373, 0.8834]]}, "structure_after_r2scan": {"lattice_angstrom": [[10.99, 0.0, 0.0], [0.0, 10.99, 0.0], [0.0, 0.0, 31.552]], "sites_fractional": [["Si", 0.9721, 0.9898, 0.4315], ["Si", 0.2653, 0.285, 0.4368], ["Si", 0.0226, 0.5185, 0.4374], ["Si", 0.2134, 0.7371, 0.4411], ["Si", 0.5164, 0.0294, 0.4353], ["Si", 0.7334, 0.218, 0.4334], ["Si", 0.4744, 0.4854, 0.4368], ["Si", 0.7649, 0.7893, 0.44], ["Ge", 0.1225, 0.3808, 0.3908], ["Si", 0.3748, 0.1388, 0.3944], ["Ge", 0.1175, 0.8738, 0.3929], ["Si", 0.3707, 0.6362, 0.3976], ["Ge", 0.6209, 0.3733, 0.3961], ["Si", 0.8694, 0.1247, 0.3869], ["Ge", 0.6184, 0.8782, 0.3936], ["Si", 0.8725, 0.6329, 0.399], ["Si", 0.9998, 0.2503, 0.3475], ["Ge", 0.2515, 0.0033, 0.3502], ["Si", 0.995, 0.7462, 0.3491], ["Ge", 0.2556, 0.5075, 0.3484], ["Si", 0.5003, 0.2522, 0.3483], ["Ge", 0.7457, 0.9962, 0.3458], ["Si", 0.497, 0.749, 0.3499], ["Ge", 0.7518, 0.5037, 0.3515], ["Si", 0.1236, 0.1264, 0.3048], ["Si", 0.3764, 0.3736, 0.3048], ["Si", 0.1236, 0.6264, 0.3048], ["Si", 0.3764, 0.8736, 0.3048], ["Si", 0.6236, 0.1264, 0.3048], ["Si", 0.8764, 0.3736, 0.3048], ["Si", 0.6236, 0.6264, 0.3048], ["Si", 0.8764, 0.8736, 0.3048], ["Si", 0.9986, 0.0014, 0.2622], ["Si", 0.2514, 0.2486, 0.2622], ["Si", 0.9986, 0.5014, 0.2622], ["Si", 0.2514, 0.7486, 0.2622], ["Si", 0.4986, 0.0014, 0.2622], ["Si", 0.7514, 0.2486, 0.2622], ["Si", 0.4986, 0.5014, 0.2622], ["Si", 0.7514, 0.7486, 0.2622], ["Ge", 0.1236, 0.3736, 0.2187], ["Si", 0.3764, 0.1264, 0.2187], ["Ge", 0.1236, 0.8736, 0.2187], ["Si", 0.3764, 0.6264, 0.2187], ["Ge", 0.6236, 0.3736, 0.2187], ["Si", 0.8764, 0.1264, 0.2187], ["Ge", 0.6236, 0.8736, 0.2187], ["Si", 0.8764, 0.6264, 0.2187], ["Si", 0.9986, 0.2486, 0.1742], ["Ge", 0.2514, 0.0014, 0.1742], ["Si", 0.9986, 0.7486, 0.1742], ["Ge", 0.2514, 0.5014, 0.1742], ["Si", 0.4986, 0.2486, 0.1742], ["Ge", 0.7514, 0.0014, 0.1742], ["Si", 0.4986, 0.7486, 0.1742], ["Ge", 0.7514, 0.5014, 0.1742], ["Si", 0.1236, 0.1264, 0.1306], ["Si", 0.3764, 0.3736, 0.1306], ["Si", 0.1236, 0.6264, 0.1306], ["Si", 0.3764, 0.8736, 0.1306], ["Si", 0.6236, 0.1264, 0.1306], ["Si", 0.8764, 0.3736, 0.1306], ["Si", 0.6236, 0.6264, 0.1306], ["Si", 0.8764, 0.8736, 0.1306], ["Si", 0.0025, 0.997, 0.0871], ["Si", 0.2532, 0.2472, 0.0868], ["Si", 0.0022, 0.4996, 0.0893], ["Si", 0.2531, 0.7467, 0.0872], ["Si", 0.5018, 0.0003, 0.0867], ["Si", 0.7489, 0.2486, 0.0886], ["Si", 0.5017, 0.4992, 0.0865], ["Si", 0.7556, 0.7446, 0.0863], ["Ge", 0.124, 0.3744, 0.0455], ["Si", 0.3811, 0.1283, 0.0414], ["Ge", 0.1236, 0.8662, 0.0418], ["Si", 0.3779, 0.6216, 0.0428], ["Ge", 0.6234, 0.3684, 0.0417], ["Si", 0.8759, 0.126, 0.0471], ["Ge", 0.6282, 0.8693, 0.043], ["Si", 0.8901, 0.6233, 0.043], ["Si", 0.9869, 0.2588, 0.0051], ["Ge", 0.2687, 0.9826, 0.9992], ["Si", 0.0328, 0.7161, 0.9965], ["Ge", 0.2413, 0.5023, 0.9976], ["Si", 0.5246, 0.2258, 0.996], ["Ge", 0.7472, 0.0122, 0.9999], ["Si", 0.4838, 0.764, 0.0014], ["Ge", 0.7836, 0.4724, 0.0017], ["Zr", 0.2317, 0.8476, 0.8011], ["O", 0.4948, 0.2708, 0.9482], ["O", 0.0091, 0.3368, 0.6355], ["Zr", 0.4271, 0.5761, 0.7327], ["O", 0.966, 0.7322, 0.8354], ["O", 0.807, 0.2199, 0.7733], ["O", 0.3635, 0.3455, 0.6521], ["O", 0.6291, 0.1204, 0.4493], ["O", 0.1192, 0.7164, 0.7718], ["Zr", 0.6958, 0.0819, 0.7492], ["O", 0.5361, 0.7165, 0.707], ["O", 0.7596, 0.7701, 0.7937], ["Zr", 0.8774, 0.3973, 0.9047], ["Zr", 0.1857, 0.4159, 0.6373], ["Zr", 0.409, 0.4632, 0.533], ["Zr", 0.4136, 0.5978, 0.8347], ["O", 0.5546, 0.023, 0.7073], ["O", 0.9688, 0.9111, 0.6325], ["O", 0.3206, 0.9778, 0.7637], ["La", 0.9268, 0.2917, 0.7091], ["La", 0.6646, 0.3644, 0.8062], ["O", 0.5201, 0.2666, 0.8578], ["Zr", 0.4848, 0.2706, 0.6974], ["O", 0.3153, 0.5851, 0.6819], ["O", 0.2943, 0.4944, 0.7714], ["O", 0.7125, 0.5047, 0.8662], ["O", 0.5254, 0.5286, 0.4831], ["O", 0.2976, 0.4611, 0.8542], ["O", 0.9265, 0.7235, 0.5642], ["O", 0.7493, 0.5139, 0.9479], ["O", 0.4547, 0.9796, 0.4786], ["O", 0.0878, 0.9148, 0.7214], ["O", 0.0785, 0.5695, 0.629], ["La", 0.3701, 0.8609, 0.9023], ["O", 0.1335, 0.3907, 0.7013], ["O", 0.2287, 0.8052, 0.4864], ["O", 0.8229, 0.4587, 0.5732], ["O", 0.2901, 0.4265, 0.9514], ["O", 0.7007, 0.76, 0.4847], ["Zr", 0.9968, 0.2503, 0.4898], ["O", 0.0337, 0.0639, 0.4704], ["O", 0.725, 0.9782, 0.5908], ["O", 0.5037, 0.9029, 0.6303], ["O", 0.2412, 0.0132, 0.9445], ["O", 0.0355, 0.3134, 0.9025], ["O", 0.5363, 0.5267, 0.5687], ["O", 0.5354, 0.4406, 0.7108], ["La", 0.0561, 0.1232, 0.607], ["O", 0.8908, 0.3522, 0.9783], ["Zr", 0.8203, 0.8078, 0.6062], ["La", 0.6592, 0.1331, 0.9031], ["O", 0.5768, 0.958, 0.7844], ["La", 0.4535, 0.6629, 0.6164], ["O", 0.991, 0.4394, 0.4792], ["O", 0.4859, 0.5232, 0.8922], ["O", 0.7498, 0.8805, 0.6697], ["O", 0.0284, 0.0642, 0.883], ["O", 0.0616, 0.3664, 0.7916], ["Zr", 0.4572, 0.8776, 0.7294], ["O", 0.1723, 0.9527, 0.5689], ["O", 0.1373, 0.1577, 0.7631], ["O", 0.8232, 0.4477, 0.6825], ["Zr", 0.6477, 0.8715, 0.8366], ["Zr", 0.3869, 0.3606, 0.9], ["O", 0.521, 0.7376, 0.8621], ["O", 0.9717, 0.7784, 0.9565], ["La", 0.5657, 0.9034, 0.5429], ["O", 0.3954, 0.0545, 0.57], ["O", 0.5665, 0.2183, 0.7588], ["La", 0.7202, 0.5838, 0.5312], ["Zr", 0.3204, 0.9287, 0.6155], ["La", 0.1412, 0.7179, 0.6887], ["Zr", 0.8161, 0.6226, 0.8319], ["O", 0.6603, 0.7401, 0.5773], ["O", 0.2668, 0.7165, 0.849], ["O", 0.1244, 0.6204, 0.4524], ["O", 0.5426, 0.7122, 0.9576], ["O", 0.3313, 0.2172, 0.726], ["O", 0.1981, 0.2348, 0.4793], ["O", 0.628, 0.1224, 0.9845], ["Zr", 0.3826, 0.2179, 0.6018], ["O", 0.7882, 0.9906, 0.9464], ["O", 0.8173, 0.2535, 0.4732], ["O", 0.8177, 0.6559, 0.6428], ["O", 0.1354, 0.6191, 0.98], ["O", 0.2589, 0.0885, 0.6451], ["O", 0.7771, 0.1118, 0.6901], ["Zr", 0.6305, 0.6213, 0.9095], ["O", 0.3161, 0.8951, 0.6887], ["O", 0.8087, 0.5219, 0.7798], ["O", 0.0313, 0.1121, 0.684], ["O", 0.4364, 0.2967, 0.5489], ["La", 0.9774, 0.1441, 0.8143], ["O", 0.9915, 0.2088, 0.5461], ["Zr", 0.2056, 0.0549, 0.7114], ["O", 0.2864, 0.5424, 0.5708], ["La", 0.7489, 0.6365, 0.7134], ["O", 0.0707, 0.1737, 0.9762], ["O", 0.86, 0.9833, 0.7582], ["O", 0.2345, 0.7673, 0.6245], ["La", 0.9228, 0.8823, 0.8972], ["O", 0.3624, 0.3918, 0.4549], ["O", 0.5281, 0.9883, 0.8733], ["La", 0.1414, 0.7216, 0.561], ["Zr", 0.915, 0.9563, 0.6914], ["O", 0.2904, 0.9614, 0.8484], ["O", 0.9455, 0.5258, 0.8695], ["O", 0.0675, 0.939, 0.8085], ["La", 0.1157, 0.5506, 0.8276], ["O", 0.394, 0.8016, 0.565], ["O", 0.8717, 0.8913, 0.449], ["O", 0.9215, 0.7614, 0.717], ["O", 0.3843, 0.865, 0.9837], ["La", 0.2526, 0.0175, 0.5067], ["Zr", 0.137, 0.1642, 0.916], ["Zr", 0.2047, 0.3388, 0.7544], ["O", 0.2838, 0.2151, 0.881], ["La", 0.4078, 0.1133, 0.8203], ["O", 0.3839, 0.7414, 0.7724], ["Zr", 0.9556, 0.8244, 0.7776], ["Zr", 0.9017, 0.4955, 0.6252], ["O", 0.5327, 0.5409, 0.792], ["Zr", 0.6395, 0.0172, 0.6461], ["O", 0.5396, 0.1844, 0.6422], ["O", 0.7958, 0.2696, 0.8713], ["O", 0.7726, 0.9928, 0.853], ["O", 0.211, 0.2822, 0.5933], ["O", 0.7453, 0.7464, 0.8814]]}, "definitions": "The barrier for holes is the channel's valence edge less the insulator's, and that for electrons is the insulator's conduction edge less the channel's. By our own rule, the glass's valence edge passes over one filled level for every 20 anions, which in oxides usually puts it 0.2 to 0.7 eV under the highest, and with nitrogen can put it further. Its conduction edge passes over up to as many empty levels that are spread over fewer than ten atoms.", "notes_on_the_results": {"why_null": "On silicon, melts by this potential put the conduction edges of Al₂O₃, AlN and ZrO₂ 0.9 to 1.7 eV below those from internal photoemission. Si₃Ge wasn't compared, but its faces are mostly silicon, so its barriers are left null too where the cations are mostly Al or mostly Zr."}, "run_times": ["r²SCAN and HSE06 on the channel's crystal in our DFT code (8 atoms): 120 s on 16 vCPUs (Intel Xeon).", "melt, quench and vibrations of the glass with PET-MAD, 6 runs (98 atoms): 708 to 824 s each on 4 vCPUs (Intel Xeon).", "r²SCAN relaxation of the glass in our DFT code, 6 runs (98 atoms): 171 to 575 s each on 16 vCPUs (AMD EPYC, Intel Xeon).", "levels of the glass in our DFT code, once with HSE06 and twice with dielectric-dependent PBE0, 6 runs (98 atoms): 228 to 655 s each on 16 vCPUs (AMD EPYC, Intel Xeon).", "melt and quench of the insulator on the channel with PET-MAD, 10 runs (216 atoms): 676 to 1,160 s each on 16 vCPUs (AMD EPYC, Intel Xeon).", "r²SCAN relaxation of the stack in our DFT code, 10 runs (216 atoms): 149 to 598 s each on 16 vCPUs (AMD EPYC, Intel Xeon)."]}